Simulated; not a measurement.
{"formula": "Cs2MnTaS4", "space_group": "Fddd", "property": "magnetic ground state among collinear orders", "method": {"name": "r²SCAN+rVV10", "program": "dft", "known_error": "On insulators without a U in our tests, it told rightly whether a magnet has a net moment or is an antiferromagnet in 124 of 135, missed measured ordered moments by 0.4 μB on average, and gave an order to 9 of 22 that really have none. Its competing phases and elements may have used any of our builds. Put on one zero, their energies agreed within 0.13 meV per atom in nine of ten, but about one magnetic run in fifty ended in another state."}, "notes": ["The moments are spins alone, and a site's is that within a sphere whose radius is about 0.4 of its atom's shortest bond.", "The values with spin–orbit coupling rest on a further run, with no atom moved and the spins started along c. All the others leave it out."], "caution": "Some of these results are doubtful; see the notes after them.", "values": {"magnetic_order": "ferromagnetic", "kind_of_order_is_decided_in_this_method": false, "net_moment_μB_per_formula_unit": 4.0, "magnetisation_T": 0.19, "site_moments_μB": {"Mn": 3.67, "Ta": -0.14}, "with_spin_orbit": {"sizes_of_spin_moments_μB": {"Mn": 3.67}, "net_spin_moment_μB_per_formula_unit": 4.0}, "without_it_on_the_same_k_points": {"sizes_of_spin_moments_μB": {"Mn": 3.67}, "net_spin_moment_μB_per_formula_unit": 4.0}, "list_of_orders": [{"order": "parallel spins", "energy_meV_per_magnetic_atom": 0}, {"order": "spins opposed in none of the Mn–Mn pairs at 5.64 Å and half at 7.24 Å", "energy_meV_per_magnetic_atom": 0.7}, {"order": "spins opposed in none of the Mn–Mn pairs at 5.64 Å and all at 7.24 Å", "energy_meV_per_magnetic_atom": 1.8}, {"order": "spins opposed in all of the Mn–Mn pairs at 5.64 Å and 3/4 at 7.24 Å", "energy_meV_per_magnetic_atom": 79}]}, "structure": {"origin_choice": 2, "cell": {"a": 5.638, "b": 14.147, "c": 24.625}, "sites": [["Cs", "16g", 0.125, 0.125, 0.3001], ["Mn", "8a", 0.125, 0.125, 0.125], ["Ta", "8b", 0.125, 0.125, 0.625], ["S", "32h", 0.1158, 0.2789, 0.8225]], "relaxed_in": "r²SCAN+rVV10", "starting_structure": "a calculated one from the Alexandria database"}, "ground_state": {"method": "r²SCAN+rVV10", "program": "dft", "energy_above_hull_meV_per_atom": 88}, "notes_on_the_results": {"notes": ["By their coarse meshes of k-points, the list's energies can be several meV off.", "The magnetic order is undecided, since the lowest states are too close to rank with confidence. One of them has opposed spins and no net moment, and the values are for another.", "This is the lowest state found from five collinear starts. The list's distances and energies, per Mn, are from rougher runs with fewer k-points, on the structure relaxed from parallel spins. With the full k-points, and relaxed only where that promised a gain, the best other state lies 0.7 meV per Mn higher. The gap depends on the order: in r²SCAN+rVV10 and on the same k-points, another state, with opposed spins and no net moment, has a gap of 0.20 eV. The list leaves out further states, from +79 up.", "Calculated moments can open a gap as narrow as this crystal's in one that is really a metal, as r²SCAN's do in TaSe₂, though a real gap may also be wider."]}}